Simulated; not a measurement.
{"fragment": "SiCl2I2", "formula": "SiCl2I2", "face": "NiSi(111)", "about": "Part of a network of reactions for the thermal atomic layer deposition of NiSi on itself. The slab was cut from the crystal at rev-vdW-DF2's lattice (a = 5.156, b = 3.364, c = 5.600 Å), and is 8.2 Å thick, with its lowest 57% of atoms held and Ni and Si outermost. In rev-vdW-DF2 it had the lowest surface energy, by only 1 to 3%, of 39 endings of 9 low-index faces that aren't polar, each in its smallest cell, at chemical potentials midway between those of the film's equilibria with its two neighbouring solids. In rev-vdW-DF2's tests of this slab with Cl, CO and an adatom, a finer k-mesh than the energies' moved an energy of adsorption by up to 0.01 eV (0.8%), a wider cell (where the site was the same) by 0.009 eV (0.7%), and more held layers by 0.03 eV (2.3%), where the percentages are of those energies' mean size.", "method": "Plane-wave PAW DFT. rev-vdW-DF2 made the structures and vibrations, from starts that learned potentials proposed, and r²SCAN+rVV10, optB88-vdW and RPBE are single points on those structures. optB88-vdW is close kin to rev-vdW-DF2, so their agreement shows little, and RPBE has no dispersion, so it binds large fragments too weakly. A star marks what is adsorbed. Each fragment is alone in its cell on a clean face, where a film that grows is crowded and rough. Energies are electronic, with no zero-point energy unless they say so. The slab is Ni42Si48, with its lowest 51 atoms held, in a cell of 1.16 nm² by 27.5 Å, with a dipole correction. Its k-mesh is 2×2 shifted for structures and 3×3 shifted for energies, which are extrapolated from a Gaussian smearing of 0.2 eV. Each energy had a search for lower electronic states. rev-vdW-DF2's also tested for a magnet, and the other methods have spin only where it found one. Free molecules and solids were relaxed in rev-vdW-DF2 too, in cells and meshes of their own, and each method has one cutoff for them and the slab. Atoms count as bonded within 1.22 times the sum of their covalent radii plus 0.1 Å, and hollows of different stacking aren't told apart. Wavenumbers are with the slab held still, so by the reduced mass the stretch of a bond to one of its atoms is too low, by up to about half where that atom is much the lighter.", "search": "The learned potential PET-MAD relaxed 112 starts, which were made by bringing the free molecule down onto the face, so a form that lies behind a barrier isn't among them. It then tried 96 changes to the lowest. Another learned potential relaxed 144 more starts. DFT relaxed 5 of the proposed structures.", "known_errors": ["Against 9 binding energies of H, O and small molecules on Ru, Rh and Ir, derived from measurements, the mean absolute error was 0.33 eV (29% of the mean size) in rev-vdW-DF2, 0.49 (43%) in r²SCAN+rVV10, 0.33 (29%) in optB88-vdW and 0.29 (25%) in RPBE. In rev-vdW-DF2, all of them were too strong. RPBE's error is mostly that of NH₃ and two alkanes, which it binds too weakly or not at all. In rev-vdW-DF2, 7 differences between them of over 0.2 eV (0.61 on average) were 25% off, and 100% had the right sign. So rev-vdW-DF2 missed our pass mark (0.2 eV and 25%, with differences under 50% off and 85% right in sign). Trends between faces are barely tested. No measured case had a halogen, a precursor or a large ligand, or was on Mo or a compound.", "A random 75 early fragments were searched again, about three times as hard and from another seed. In rev-vdW-DF2 that found a state over 0.1 eV lower (3% of a mean formation energy) in 6 of them, by at most 0.8 eV. The larger ones among them had had about 50 to 65 starts on PET-MAD, where later ones have 112."], "adsorption_energy_eV": {"reaction": "SiCl2I2(g) → SiCl2I2*", "rev-vdW-DF2": -0.68, "r²SCAN+rVV10": -0.73, "optB88-vdW": -0.78, "RPBE": 0.27, "range": "1.05 eV, 171% of their mean size (0.10 eV without RPBE)", "signs": "differ, but only by RPBE's"}, "formation_energy_eV": {"reaction": "2 HCl(g) + SiH4(g) + 2 HI(g) → SiCl2I2* + 4 H2(g)", "rev-vdW-DF2": -3.54, "r²SCAN+rVV10": -3.71, "optB88-vdW": -3.73, "RPBE": -2.23, "range": "1.50 eV, 45% of their mean size (0.19 eV without RPBE)", "signs": "agree"}, "desorption": {"about": "Whole, by detailed balance with an ideal gas, assuming that every collision sticks with no barrier, on 15 sites a nm². It may react sooner. The adsorbate's atoms vibrate harmonically on a rigid slab, with imaginary modes and those under 50 cm⁻¹ raised to that, which understates the entropy of what is loosely bound.", "°C": [200, 300, 400], "rev-vdW-DF2_zero_point_change_on_adsorbing_eV": 0.01, "free_energy_of_adsorption_at_10_Pa_eV": {"rev-vdW-DF2": [0.66, 0.93, 1.19], "r²SCAN+rVV10": [0.61, 0.88, 1.14], "optB88-vdW": [0.56, 0.83, 1.09]}, "log10_rate_constant_per_s": {"rev-vdW-DF2": [10.7, 11.7, 12.5], "r²SCAN+rVV10": [10.2, 11.3, 12.1], "optB88-vdW": [9.6, 10.9, 11.7], "range": [1.1, 0.8, 0.8]}, "unbound_at_this_structure_or_too_weakly_bound_for_a_rate_in": ["RPBE"]}, "in_rev-vdW-DF2": {"bonded": "I to 1 Si", "bonds_to_the_slab_Å": {"I5–Si(s)": [3.14]}, "own_bonds_Å": {"Cl1–Si2": 2.04, "Si2–Cl3": 2.05, "Si2–I4": 2.44, "Si2–I5": 2.49}, "bader_charge_e": 0.03, "bader_charges_e": {"Cl1": -0.72, "Si2": 2.22, "Cl3": -0.71, "I4": -0.41, "I5": -0.34}, "work_function_eV": {"clean": 4.92, "with_it": 4.59}, "largest_move_of_a_slab_atom_Å": 0.09, "wavenumbers_cm-1": "8 12 17 25 32 35 74 99 133 140 144 247 384 514 568", "structure_Å": "Cl1 0.00 0.00 3.53; Si2 0.11 2.01 3.88; Cl3 -0.20 2.37 5.87; I4 2.29 2.86 3.18; I5 -1.75 3.11 2.63; Si(s) -0.25 2.68 -0.09"}, "run_times": ["a search for a fragment's poses with the learned potential PET-MAD (95 atoms): 632 s on 16 vCPUs (Intel Xeon).", "relaxations with a learned potential, and not DFT (95 atoms): 16 s on one shared H100.", "rev-vdW-DF2 relaxation of a slab, 6 runs (90 to 95 atoms): 40 to 327 s each on 16 vCPUs (AMD EPYC, Intel Xeon).", "rev-vdW-DF2 single point on a slab, with a search for lower electronic states, 3 runs (90 to 95 atoms): 25 to 327 s each on 16 vCPUs (AMD EPYC, Intel Xeon).", "r²SCAN+rVV10 single point on a slab, with a search for lower electronic states, 2 runs (90 to 95 atoms): 169 to 171 s each on 16 vCPUs (AMD EPYC, Intel Xeon).", "optB88-vdW single point on a slab, with a search for lower electronic states, 2 runs (90 to 95 atoms): 38 to 165 s each on 16 vCPUs (AMD EPYC, Intel Xeon).", "RPBE single point on a slab, with a search for lower electronic states, 2 runs (90 to 95 atoms): 40 to 166 s each on 16 vCPUs (AMD EPYC, Intel Xeon).", "rev-vdW-DF2 force constants of an adsorbate by finite differences in the DFT code (95 atoms): 595 s on 16 vCPUs (Intel Xeon)."]}